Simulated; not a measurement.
{"formula": "Na2HgO2", "space_group": "I4/mmm", "property": "point defect", "of": {"defect": "Dy on Hg's site"}, "method": {"name": "HSE06 supercell at one k-point, with the atoms held where r²SCAN left them after a search in PBEsol, and corrected for its size, with the 4f electrons of Dy held in the core, as many as Dy³⁺ has", "program": "VASP 6.6.1, with our DFT code for the band gap and the permittivities, and pydefect 0.10.1 for the correction", "known_error": "This sort of defect wasn't checked systematically, but donors' levels deeper than 0.1 eV were 0.3 eV from measured ones on average, and anion vacancies' 0.5 eV; any level at which the 4f shell of Dy gains or loses an electron is missing, and so is any charge that needs one."}, "notes": ["Charges from +1 to −1 were calculated, in a supercell of 60 atoms whose images lie 9.8 Å apart. There, at one mean-value k-point, away from Γ, VASP relaxed eight defect structures with PBEsol, and then, with r²SCAN, the best at each charge that the defect held. A relaxation stops, often at its first step in the second functional, once it is predicted to gain under 4 meV more in the first or 8 meV in the second, and that gain is counted. One that runs out of steps may have up to 50 meV left. The size correction (after Kumagai and Oba) uses a static permittivity of 5.8 to 7.3 by axis.", "The 4f electrons of Dy are held in the core, so any band edge, level or trapping that they would bring is left out.", "Only the nearest neighbours are listed, so longer bonds may be left out.", "The remaining notes are on the crystal's structure and ground state.", "The gap in r²SCAN is typically 20 to 30% too narrow, by our tests."], "caution": "Some of these results are doubtful; see the notes after them.", "values": {"host_band_gap_eV": 2.96, "stable_charges": [1, 0], "further_charges_may_be_stable": true, "transition_levels": [{"charges": "+1/0", "above_valence_band_eV": null, "below_conduction_band_eV": null}]}, "structure": {"cell": {"a": 3.388, "c": 13.296}, "sites": [["Na", "4e", 0, 0, 0.3229], ["Hg", "2a", 0, 0, 0], ["O", "4e", 0, 0, 0.1487]], "relaxed_in": "r²SCAN", "starting_structure": "a measured one from the Crystallography Open Database"}, "ground_state": {"method": "r²SCAN", "program": "our DFT code", "energy_above_hull_meV_per_atom": 0, "magnetic_order": "none"}, "notes_on_the_results": {"notes": ["VASP then ran HSE06 on two of the defect's structures and on the perfect cell, with the atoms held. Those are the states that were stable in r²SCAN or might become so, and the hybrid hasn't tested any other charge. The valence-band top is the perfect cell's highest level, moved by r²SCAN's step from its k-point to the true top, and the gap of 3.0 eV is HSE06's by our DFT code. These values leave out spin–orbit coupling, which narrows the ground state's gap by 0.09 eV.", "As the Fermi level rises through the gap, the defect's charge goes from +1 to 0. (+1/0) isn't settled: at a charge of 0, the study in r²SCAN, with self-interaction taken out, traps its electron, and the hybrid binds it less than that study does, and by under 0.6 eV if at all, on a structure from that study. It isn't known whether the defect can turn negative.", "Counting from the valence-band top, the study from r²SCAN's energies, in the same gap, has (+1/0) at 1.84 eV. That study's energy at a charge of 0 isn't plain r²SCAN's, whose self-interaction tends to spread a carrier. The trapped electron's energy is taken from its orbital, as calculated in the same structure without that carrier. Not all of that study's levels are settled.", "At a charge of +1, it has 4 O at 1.98 to 2.30 Å, where Hg had 2 O at 1.98 Å, and lies 1.0 Å off the site, and 2 O atoms have moved 0.9 Å towards the defect's site.", "With self-interaction taken out, the study in r²SCAN traps an electron 1.11 eV from the conduction-band bottom, at a charge of 0. Methods can differ by half an eV or more on such a carrier, even on one structure.", "These further numbers aren't settled. A state at a charge of 0 isn't counted, since a carrier is bound less than in r²SCAN with its self-interaction taken out. If it is counted, then by HSE06's own states, at +1 and 0, (+1/0) lies 0.36 eV below the conduction-band bottom.", "No starting structure put a second electron into the first one's distortion, so a state with two may lie lower than any here, which would deepen its level or add one.", "HSE06 often makes so wide a gap too narrow, by a few tenths of an eV or, in the widest, by over 2 eV, so levels may lie further from one edge or both than is given, and one just inside the true gap may be missed.", "The remaining notes are on the crystal's structure and ground state.", "Learned potentials relaxed some other structures of this formula and put them higher, and DFT didn't calculate them, so one may still be lower."]}, "run_times": {"this_property": ["Our DFT code, r²SCAN single point (5 atoms, 147 k-points): 3 s on 4 vCPUs (AMD EPYC).", "Our DFT code, HSE06 single point with band energies, 2 runs (5 atoms, 147 k-points): 14 s (bands at 1 k-point) and 19 s (bands at 2 k-points) on 16 vCPUs (AMD EPYC).", "Our DFT code, r²SCAN single point with band energies (5 atoms, 243 k-points, bands at 4 k-points): 5 s on 4 vCPUs (AMD EPYC).", "Our DFT code, r²SCAN DFPT Γ-point phonons, permittivity and Born charges with their ground state (5 atoms, 243 k-points, further k-points of its own for the field's response): 24 s on 4 vCPUs (AMD EPYC).", "pydefect, finite-size charge corrections, 12 runs: 2 to 4 s each on 4 vCPUs (AMD EPYC), summing to 33 s.", "Its runs, timed or not, include those on the perfect crystal, and the semilocal search for the defect's structures."]}}